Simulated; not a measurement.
{"formula": "CaAg2Ge2", "space_group": "P4/nmm", "property": "orbital make-up of the electronic states", "method": {"name": "r²SCAN, with Löwdin's projections of the states", "program": "our DFT code", "known_error": "In our tests on 61 crystals, our DFT code and VASP agreed within 0.05 eV on a centre and 1 point on a share nine times in ten, but another choice of orbitals often changes a share by 10 to 60% of itself, and typically moves a centre by 0.1 eV, or by 0.3 for an early metal's d and 0.7 for a metal's p."}, "notes": ["Our DFT code projects the states on free atoms' orbitals, made orthogonal by Löwdin's method, and our own script averages over energy, so counts and shares are approximate.", "A shell's centre is the mean energy of the middle 80% of its filled states, over all its element's atoms, and its marks are the means around their 10% and 90% points. Its count includes its share of the bonds, so a formally empty shell has one too.", "Energies are from the Fermi level, and states are counted down to −12 eV, or −17 for Ge 4s and Ge 4p. A shell may have gaps between its marks, so its centre is a mean and needn't be a level. Weight in a distant band can pull a mark far out, and the centre too.", "Densities of states are of both spins, and are converged to about 5%, except beside narrow peaks and in dips. Those at the Fermi level are averaged over about 0.1 eV, so beside a steep edge they take in its tail.", "The rest of the states lies in shells that aren't named, such as most elements' outer s, or in no orbital, as between the atoms. Most metals' empty p shells aren't projected on, so their neighbours' counts and shares take in part of that weight.", "The empty d shell of Ca is projected on for the shares, and not for the counts.", "The d shell of Ca is wide enough to take in part of the neighbours' states, so its weight at the Fermi level can be too high."], "caution": "The crystal's structure or ground state is in some doubt; see the notes after the results.", "values": {"filled_shells": {"Ag 4d": {"electrons_per_atom": 9.8, "centre_eV": -5.28, "lower_mark_eV": -6.1, "upper_mark_eV": -4.0}, "Ge 4s": {"electrons_per_atom": 1.7, "centre_eV": -8.37, "lower_mark_eV": -10.4, "upper_mark_eV": -2.6}, "Ge 4p": {"electrons_per_atom": 3.3, "centre_eV": -2.72, "lower_mark_eV": -6.2, "upper_mark_eV": -0.4}}, "states_at_the_fermi_level_per_eV_per_atom": 0.36, "mean_states_per_eV_per_atom_in_ranges_from_the_fermi_level": {"−1.5 to 0 eV": 0.47, "−0.3 to 0 eV": 0.42, "0 to 0.3 eV": 0.37, "0 to 1.5 eV": 0.27}, "shares_at_the_fermi_level_percent": {"Ge 4p": 61, "Ca 3d": 14, "Ag 4d": 10, "Ge 4s": 5, "the rest": 9}, "states_at_the_fermi_level_per_eV_per_atom_of_its_element": {"Ca 3d": 0.26, "Ag 4d": 0.092, "Ge 4s": 0.048, "Ge 4p": 0.55}}, "structure": {"origin_choice": 2, "cell": {"a": 4.289, "c": 11.23}, "sites": [["Ca", "2c", 0.25, 0.25, 0.2416], ["Ag", "2a", 0.75, 0.25, 0], ["Ag", "2c", 0.25, 0.25, 0.6394], ["Ge", "2b", 0.75, 0.25, 0.5], ["Ge", "2c", 0.25, 0.25, 0.8624]], "relaxed_in": "r²SCAN", "starting_structure": "a guess, made by putting other elements into a structure that a learned potential had relaxed, and scaling its cell"}, "ground_state": {"method": "r²SCAN", "program": "our DFT code", "energy_above_hull_meV_per_atom": 112, "magnetic_order": "none"}, "notes_on_the_results": {"notes": ["Within 1.5 eV of the Fermi level the density of states, per eV and atom and averaged over about 0.1 eV, is highest (0.54) at −0.85 eV. Within 1.5 eV of the Fermi level it is lowest (0.15) at +1.15 eV.", "The remaining notes are on the crystal's structure and ground state.", "Another structure of this formula, a measured one (COD 7209366) in space group I4/mmm, lies 97 meV per atom below the crystal."]}, "run_times": {"this_property": ["Our DFT code, r²SCAN single point with density of states, 2 runs (10 atoms, 256 k-points, 1,350-point k-mesh for the density of states): 18 to 26 s each on 16 vCPUs (Intel Xeon).", "Of these, the runs added for the analysis of the shells (methods run: r²SCAN) used 4.8 vCPU-minutes.", "Of these, the runs added for the analysis of the Fermi level (methods run: r²SCAN) used 6.9 vCPU-minutes.", "A calculation may also rest on runs that weren't added for it."]}}